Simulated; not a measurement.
{"material": "PtSn₂ on c-BN(110)", "family": "contacts to nitride semiconductors", "design": {"semiconductor": "c-BN", "face": "(110)", "contact": "PtSn2"}, "name": "PtSn₂ on c-BN(110)", "semiconductor": "c-BN", "semiconductor_face": "(110)", "contact": "PtSn2", "contact_structure": "relaxed from COD 1539835", "contact_space_group": "Fm-3m", "spin": "none, so any magnetic order is left out", "terminating_element": null, "segregated_element": null, "method": "Periodic cells of alternating semiconductor and contact, each with two interfaces and its own orientation of the contact, which takes the strain. The learned potential PET-MAD chose each cell's endings and arrangement. Our DFT code then relaxed all but the semiconductor's middle in r²SCAN (PAW, 480 eV). A barrier joins r²SCAN's Fermi level to the bulk's HSE06 band edges through the electrostatic potential in that middle, with spin–orbit coupling in the valence edge. It and the interface energy are means of the cell's two interfaces. The interface energy is against the bulk semiconductor and the strained contact, whose strain energy is the learned potential's, at the chemical potentials given, which are in the middle of any range that is left free, and against the pure element for any added atoms. That with no reservoir has each cell at the potentials that favour it least, of those that the two crystals allow. A relaxation has settled once its forces are under 0.12 eV/Å and the next step promises under 0.03 eV, or once they are under 0.35 eV/Å and two steps have gained under 0.03 eV.", "check_against_measurements": {"summary": "This method failed its comparison with measurements on such contacts. Against published electron barriers of 13 contacts on GaN and AlN, it was 1.16 eV off (root mean square), though studies of n-type and p-type layers differ by more than that among themselves. Within one study, the difference between two contacts was 1.00 eV off, which is worse than the 0.42 eV of predicting none. AlGaN₂, BN, most compounds and interface energies are unchecked. That comparison came before the search was made to favour stoichiometric faces, and a rerun of most of its cases was still worse than predicting none. The calculated gaps of GaN and AlN are 3.15 and 5.61 eV, against a measured 3.43 (Liu et al., MRS Proceedings) and 6.02 (Physical Review B 82, 075208, 2010). So these values are this method's, and aren't known to be a real contact's.", "properties": {}}, "notes": ["with one cell, the barrier is that of the arrangement found, and another search could give a different one", "every interface is clean and at 0 K; the search lets the outer 3 to 4 Å of each crystal mix, which for a reactive metal can take up most or all of the contact, as that may be only 11 Å thick", "the search is short and can miss the lowest arrangement, and the barriers have no image lowering or band bending", "the k-mesh is shifted to leave out the zone's centre, so states at a band's very edge aren't sampled; a negative barrier means that the Fermi level lies in the band, and its size is rough", "VASP supplied the band edges' small steps from the k-mesh to the true extrema, and the spin–orbit shift", "in choosing the cells, any more or less N than a stoichiometric face has was priced at whichever end of the semiconductor's range of chemical potentials favours it least"], "electron_barrier_eV": 2.18, "hole_barrier_eV": 3.6, "hse06_band_gap_eV": 5.78, "interface_energy_J_per_m2": 3.45, "interface_energy_with_no_reservoir_J_per_m2": 3.45, "values_are": "means over the cells", "cells_without_a_result": 0, "barrier_standard_error_eV": 0.27, "barrier_standard_error_is": "from the 0.27 eV by which such a contact's cells usually scatter", "chemical_potentials_against_the_elements_eV": {"B": -1.32, "N": -1.32, "Pt": -0.78, "Sn": -0.39}, "cells": [{"contact_face": "(110)", "contact_strains_percent": [-3.4, -3.4], "area_angstrom2": 27.7, "formula": "B48N48Pt6Sn12", "electron_barrier_eV": 2.18, "hole_barrier_eV": 3.6, "interface_energy_J_per_m2": 3.45, "k_mesh": [6, 4, 1], "largest_force_eV_per_angstrom": 0.191, "relaxation_settled": true, "thickest_mixed_layer_angstrom": 0.0, "contact_atoms": 18, "contact_atoms_over_3.6_angstrom_from_the_semiconductors": 14, "structure_from_the_learned_potential": {"lattice_angstrom": [[2.555, 3.613, 0.0], [-5.11, 3.613, 0.0], [-0.035, -1.805, 37.187]], "species": ["Sn", "Sn", "Pt", "Pt", "Sn", "Sn", "N", "N", "N", "B", "B", "B", "B", "B", "N", "N", "N", "B", "N", "N", "N", "B", "B", "B", "B", "N", "B", "B", "N", "N", "B", "N", "B", "B", "N", "N", "N", "N", "N", "B", "B", "B", "N", "N", "N", "B", "B", "B", "N", "N", "N", "B", "B", "B", "N", "N", "N", "B", "B", "B", "N", "N", "N", "B", "B", "B", "N", "N", "N", "B", "B", "B", "B", "N", "N", "B", "N", "B", "N", "N", "B", "B", "N", "B", "B", "B", "B", "N", "N", "N", "B", "N", "N", "N", "B", "B", "B", "B", "B", "N", "N", "N", "Sn", "Sn", "Pt", "Pt", "Sn", "Sn", "Pt", "Sn", "Sn", "Pt", "Sn", "Sn"], "cartesian_positions_angstrom": [[0.985, 3.463, -15.017], [-1.531, 5.245, -14.827], [-4.102, 4.35, -15.176], [-0.166, 4.286, -12.709], [-0.021, 1.466, -12.657], [-2.657, 3.335, -12.052], [-2.554, 6.239, -9.591], [-2.553, 2.62, -9.605], [0.001, 2.622, -9.573], [1.281, 1.968, -9.354], [-1.292, 5.575, -9.349], [-1.264, 1.956, -9.345], [0.005, 3.585, -8.325], [0.002, -0.026, -8.325], [1.277, 4.471, -8.331], [-3.832, 4.472, -8.338], [-1.274, 4.47, -8.335], [-2.557, 3.599, -8.317], [-2.557, 6.309, -7.021], [-0.0, 2.694, -7.022], [-2.553, 2.696, -7.031], [1.277, 1.799, -6.991], [-1.276, 1.797, -6.988], [-1.278, 5.415, -6.988], [0.002, -0.004, -5.736], [-3.829, 4.508, -5.749], [-2.554, 3.606, -5.74], [-0.0, 3.606, -5.738], [-1.279, 0.893, -5.747], [-1.28, 4.505, -5.748], [1.278, 1.802, -4.46], [-2.557, 2.706, -4.474], [-1.277, 5.416, -4.463], [-1.277, 1.805, -4.462], [0.001, 2.705, -4.471], [-2.555, 6.316, -4.472], [-1.278, 4.517, -3.194], [-3.832, 4.517, -3.194], [-1.278, 0.903, -3.194], [-2.555, 3.613, -3.194], [-5.11, 3.613, -3.194], [0.0, 3.613, -3.194], [-2.555, 2.71, -1.916], [-2.555, 6.323, -1.916], [0.0, 2.71, -1.916], [-1.278, 5.42, -1.916], [1.278, 1.807, -1.916], [-1.278, 1.807, -1.916], [-1.278, 4.517, -0.639], [-3.832, 4.517, -0.639], [-1.278, 0.903, -0.639], [-2.555, 3.613, -0.639], [0.0, 0.0, -0.639], [0.0, 3.613, -0.639], [-2.555, 2.71, 0.639], [-2.555, 6.323, 0.639], [0.0, 2.71, 0.639], [-1.278, 5.42, 0.639], [-3.832, 5.42, 0.639], [-1.278, 1.807, 0.639], [-1.278, 4.517, 1.916], [-3.832, 4.517, 1.916], [-1.278, 0.903, 1.916], [-2.555, 3.613, 1.916], [-5.11, 3.613, 1.916], [0.0, 3.613, 1.916], [-2.555, 2.71, 3.194], [-2.555, 6.323, 3.194], [0.0, 2.71, 3.194], [-1.278, 5.42, 3.194], [1.278, 1.807, 3.194], [-1.278, 1.807, 3.194], [0.006, 0.005, 4.458], [-1.271, 4.514, 4.47], [-3.827, 4.515, 4.471], [0.008, 3.616, 4.46], [-1.272, 0.903, 4.47], [-2.548, 3.617, 4.461], [-2.543, 6.318, 5.741], [0.006, 2.7, 5.742], [-1.267, 5.415, 5.734], [1.289, 1.809, 5.731], [-2.549, 2.705, 5.744], [-1.272, 1.805, 5.734], [0.008, 0.0, 6.984], [0.009, 3.608, 6.984], [-2.543, 3.612, 6.986], [-1.265, 4.506, 7.016], [-3.824, 4.51, 7.019], [-1.272, 0.894, 7.016], [1.288, 1.802, 8.307], [-2.546, 6.284, 8.325], [0.011, 2.668, 8.329], [-2.545, 2.668, 8.327], [-1.265, 1.788, 8.32], [-1.269, 5.406, 8.314], [-2.533, 3.764, 9.342], [0.008, 3.781, 9.341], [-0.0, 0.157, 9.341], [-1.272, 4.44, 9.557], [-3.819, 4.436, 9.592], [1.288, 4.431, 9.576], [1.17, 1.524, 12.074], [-1.308, 3.266, 12.672], [-1.451, 6.087, 12.738], [-0.289, 2.54, 15.192], [-2.826, 7.048, 14.847], [-0.309, 5.267, 15.041], [-1.542, 6.138, 17.399], [-1.516, 3.412, 17.472], [0.998, 1.633, 17.391], [-0.269, 2.526, 19.803], [-2.8, 7.026, 19.729], [-0.285, 5.248, 19.818]]}, "structure_relaxed_in_r2scan": {"lattice_angstrom": [[2.555, 3.613, 0.0], [-5.11, 3.613, 0.0], [-0.056, -1.904, 37.537]], "species": ["Sn", "Sn", "Pt", "Pt", "Sn", "Sn", "N", "N", "N", "B", "B", "B", "B", "B", "N", "N", "N", "B", "N", "N", "N", "B", "B", "B", "B", "N", "B", "B", "N", "N", "B", "N", "B", "B", "N", "N", "N", "N", "N", "B", "B", "B", "N", "N", "N", "B", "B", "B", "N", "N", "N", "B", "B", "B", "N", "N", "N", "B", "B", "B", "N", "N", "N", "B", "B", "B", "N", "N", "N", "B", "B", "B", "B", "N", "N", "B", "N", "B", "N", "N", "B", "B", "N", "B", "B", "B", "B", "N", "N", "N", "B", "N", "N", "N", "B", "B", "B", "B", "B", "N", "N", "N", "Sn", "Sn", "Pt", "Pt", "Sn", "Sn", "Pt", "Sn", "Sn", "Pt", "Sn", "Sn"], "cartesian_positions_angstrom": [[1.104, 3.609, -15.273], [-1.465, 5.429, -15.255], [-4.013, 4.518, -15.381], [-0.168, 4.526, -13.107], [-0.135, 1.791, -12.891], [-2.748, 3.638, -12.836], [-2.552, 6.267, -9.567], [-2.552, 2.66, -9.562], [-0.002, 2.652, -9.553], [1.281, 1.99, -9.36], [-1.275, 5.604, -9.365], [-1.278, 1.987, -9.361], [-0.001, 3.624, -8.348], [0.002, 0.01, -8.357], [1.277, 4.5, -8.328], [-3.829, 4.502, -8.326], [-1.276, 4.504, -8.328], [-2.552, 3.624, -8.346], [-2.555, 6.326, -7.022], [0.001, 2.714, -7.016], [-2.553, 2.715, -7.014], [1.277, 1.818, -7.006], [-1.276, 1.817, -7.007], [-1.275, 5.431, -7.008], [-0.001, -0.002, -5.751], [-3.833, 4.517, -5.747], [-2.554, 3.612, -5.744], [0.001, 3.611, -5.749], [-1.278, 0.904, -5.747], [-1.276, 4.516, -5.747], [1.275, 1.806, -4.468], [-2.552, 2.709, -4.464], [-1.274, 5.42, -4.468], [-1.276, 1.806, -4.468], [-0.0, 2.711, -4.468], [-2.555, 6.321, -4.469], [-1.278, 4.517, -3.194], [-3.832, 4.517, -3.194], [-1.278, 0.903, -3.194], [-2.555, 3.613, -3.194], [-5.11, 3.613, -3.194], [0.0, 3.613, -3.194], [-2.555, 2.71, -1.916], [-2.555, 6.323, -1.916], [0.0, 2.71, -1.916], [-1.278, 5.42, -1.916], [1.278, 1.807, -1.916], [-1.278, 1.807, -1.916], [-1.278, 4.517, -0.639], [-3.832, 4.517, -0.639], [-1.278, 0.903, -0.639], [-2.555, 3.613, -0.639], [0.0, 0.0, -0.639], [0.0, 3.613, -0.639], [-2.555, 2.71, 0.639], [-2.555, 6.323, 0.639], [0.0, 2.71, 0.639], [-1.278, 5.42, 0.639], [-3.832, 5.42, 0.639], [-1.278, 1.807, 0.639], [-1.278, 4.517, 1.916], [-3.832, 4.517, 1.916], [-1.278, 0.903, 1.916], [-2.555, 3.613, 1.916], [-5.11, 3.613, 1.916], [0.0, 3.613, 1.916], [-2.555, 2.71, 3.194], [-2.555, 6.323, 3.194], [0.0, 2.71, 3.194], [-1.278, 5.42, 3.194], [1.278, 1.807, 3.194], [-1.278, 1.807, 3.194], [0.002, 0.0, 4.467], [-1.275, 4.516, 4.467], [-3.83, 4.515, 4.464], [0.002, 3.613, 4.467], [-1.276, 0.901, 4.465], [-2.553, 3.614, 4.467], [-2.551, 6.32, 5.744], [-0.0, 2.707, 5.745], [-1.275, 5.415, 5.748], [1.279, 1.803, 5.744], [-2.554, 2.707, 5.744], [-1.277, 1.802, 5.746], [0.002, 0.008, 7.005], [0.001, 3.621, 7.004], [-2.552, 3.619, 7.004], [-1.275, 4.518, 7.015], [-3.83, 4.519, 7.014], [-1.276, 0.904, 7.016], [1.281, 1.817, 8.344], [-2.553, 6.309, 8.326], [0.003, 2.694, 8.324], [-2.554, 2.694, 8.327], [-1.275, 1.814, 8.351], [-1.277, 5.43, 8.346], [-2.555, 3.789, 9.362], [0.005, 3.797, 9.356], [0.001, 0.182, 9.362], [-1.279, 4.455, 9.547], [-3.829, 4.464, 9.558], [1.281, 4.461, 9.564], [1.044, 1.755, 12.759], [-1.455, 3.516, 12.831], [-1.488, 6.259, 13.035], [-0.231, 2.624, 15.31], [-2.793, 7.149, 15.182], [-0.224, 5.328, 15.201], [-1.514, 6.231, 17.527], [-1.505, 3.517, 17.574], [1.036, 1.718, 17.566], [-0.238, 2.614, 19.935], [-2.784, 7.126, 19.888], [-0.243, 5.327, 19.895]]}}], "run_times": ["structure search with the learned potential PET-MAD (114 atoms): 614 s on 16 vCPUs (AMD EPYC).", "r²SCAN relaxation in our DFT code (114 atoms): 196 s on 16 vCPUs (Intel Xeon).", "r²SCAN single point in our DFT code (114 atoms): 354 s on 16 vCPUs (Intel Xeon)."]}